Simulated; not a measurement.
{"formula": "HfGeSe3", "space_group": "Pnma", "property": "effective masses", "method": {"name": "r²SCAN+rVV10 without spin–orbit coupling or phonons, as the bare bands' conductivity masses, averaged over each edge's carriers at 300 K", "program": "The DFT code and BoltzTraP2 26.3.1", "known_error": "In our tests against HSE06 with spin–orbit coupling, r²SCAN's mean masses were 8% off for the electrons of 12 semiconductors and 13% off for the holes of nine, which were mostly too light."}, "notes": ["A carrier's mass is the harmonic mean over directions.", "The distance to the next band is the least at one k-point, among the states within 0.1 eV of the edge.", "Coordinates of k are in the reciprocal axes of the conventional cell."], "caution": "The crystal's structure or ground state is in some doubt; see the notes after the results.", "structure": {"cell": {"a": 9.714, "b": 3.744, "c": 14.292}, "sites": [["Hf", "4c", 0.1556, 0.25, 0.0486], ["Ge", "4c", 0.0695, 0.25, 0.6546], ["Se", "4c", 0.0158, 0.25, 0.8875], ["Se", "4c", 0.1714, 0.25, 0.4872], ["Se", "4c", 0.2746, 0.25, 0.2151]], "relaxed_in": "r²SCAN+rVV10", "starting_structure": "a calculated one from the Alexandria database"}, "values": {"electron_mass_mₑ": 0.54, "electron_masses_by_direction_mₑ": {"along b": 0.19, "along a": 6.6, "along c": 6.7}, "electron_density_of_states_mass_mₑ": 1.9, "effective_density_of_conduction_states_at_300_K_per_cm3": 6.4e+19, "conduction_bottom_at": "Γ", "distance_to_the_next_conduction_band_eV": 0.0, "hole_mass_mₑ": 1.4, "hole_masses_by_direction_mₑ": {"along b": 0.69, "along a": 2.2, "along c": 5.4}, "hole_density_of_states_mass_mₑ": 2.7, "effective_density_of_valence_states_at_300_K_per_cm3": 1.1e+20, "valence_top_at": "near k = (0.2, 0, 0)", "distance_to_the_next_valence_band_eV": 0.0}, "ground_state": {"method": "r²SCAN+rVV10", "program": "dft", "energy_above_hull_meV_per_atom": 14, "magnetic_order": "none"}, "notes_on_the_results": {"notes": ["The remaining notes are on the crystal's structure and ground state.", "At its size, the gap in r²SCAN+rVV10 is typically 20 to 40% too narrow, by our tests, and can be under half the real one."]}, "run_times": {"this_property": ["r²SCAN+rVV10 single point with band energies, 7 runs (20 atoms, 60 k-points): from 11 s (bands at 1 k-point) to 67 s (bands at 206 k-points) on 16 vCPUs (AMD EPYC), summing to 5.0 min.", "BoltzTraP2, band interpolation and Boltzmann transport (20 atoms, 10 bands, 537 irreducible k-points): 10 s on 4 vCPUs (AMD EPYC).", "Together these used 80 vCPU-minutes."]}}